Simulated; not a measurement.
{"formula": "Ga2AsP", "space_group": "R3m", "property": "Seebeck coefficient against doping and temperature", "of": {"carriers": "electrons"}, "method": {"name": "Boltzmann equation at a constant relaxation time, on HSE06's bands with spin–orbit coupling, as our own script fitted them to its levels and r²SCAN's", "program": "The DFT code and BoltzTraP2 26.3.1"}, "notes": ["BoltzTraP2 interpolated the bands from 401 k-points that symmetry leaves distinct, and misses further points near the edges by about 1 meV.", "Each mass is that of one parabolic band with as many electrons and the same conductivity or Seebeck coefficient.", "The values without an axis are for grains of all orientations side by side.", "While one sign of carrier conducts, the coefficient depends on how the relaxation time changes with energy, and not on its length. The second set of values has scattering in proportion to the density of states, which in doped crystals missed measurements by more, nearly always falling short, and sometimes had the wrong sign.", "Doping only moves the Fermi level in the static crystal's bands, which is crude at 10²¹ per cm³. Phonon drag and polarons are left out, and whether the crystal can be so doped or so heated isn't calculated.", "The remaining notes are on the crystal's structure and ground state.", "The gap in r²SCAN is typically 20 to 30% too narrow, by our tests."], "caution": "Some of these results are doubtful; see the notes after them.", "structure": {"cell": {"a": 3.93, "c": 19.261}, "sites": [["Ga", "3a", 0, 0, 0], ["Ga", "3a", 0, 0, 0.4952], ["As", "3a", 0, 0, 0.6224], ["P", "3a", 0, 0, 0.1226]], "relaxed_in": "r²SCAN", "starting_structure": "a calculated one from the Materials Project"}, "values": {"net_doping_per_cm3": [1e+18, 1e+19, 1e+20, 1e+21], "seebeck_coefficient_microvolt_per_K": {"300 K": [-332, -208, -130, -50], "600 K": [-566, -379, -222, -95], "900 K": [-667, -471, -287, -133]}, "seebeck_coefficient_with_scattering_by_density_of_states_microvolt_per_K": {"300 K": [-200, -41, -12, -26], "600 K": [-356, -170, -53, -51], "900 K": [-465, -272, -117, -71]}, "seebeck_coefficient_by_axis_microvolt_per_K": {"a": {"300 K": [-330, -202, -128, -48], "600 K": [-560, -373, -217, -93], "900 K": [-662, -466, -282, -130]}, "c": {"300 K": [-340, -231, -137, -54], "600 K": [-587, -398, -234, -100], "900 K": [-683, -486, -299, -138]}}, "conductivity_over_relaxation_time_1e18_per_ohm_m_s": {"300 K": [0.16, 1.4, 11, 87], "600 K": [0.11, 1.1, 9.9, 87], "900 K": [0.097, 0.97, 9.3, 86]}, "conductivity_over_relaxation_time_by_axis_1e18_per_ohm_m_s": {"a": {"300 K": [0.19, 1.7, 12, 94], "600 K": [0.13, 1.2, 11, 93], "900 K": [0.11, 1.1, 10, 92]}, "c": {"300 K": [0.098, 0.86, 7.7, 73], "600 K": [0.079, 0.78, 7.5, 73], "900 K": [0.075, 0.75, 7.4, 73]}}, "undoped_seebeck_coefficient_microvolt_per_K": {"900 K": -320}, "undoped_seebeck_coefficient_with_scattering_by_density_of_states_microvolt_per_K": {"900 K": -360}, "undoped_seebeck_coefficient_by_axis_microvolt_per_K": {"a": {"900 K": -269}, "c": {"900 K": -488}}, "undoped_conductivity_over_relaxation_time_1e18_per_ohm_m_s": {"900 K": 0.0001}, "undoped_conductivity_over_relaxation_time_by_axis_1e18_per_ohm_m_s": {"a": {"900 K": 0.00012}, "c": {"900 K": 6.9e-05}}, "undoped_carriers_of_each_sign_per_cm3": {"900 K": 660000000000000.0}, "fermi_level_above_the_conduction_band_bottom_eV": {"300 K": [-0.01, 0.06, 0.16, 0.35], "600 K": [-0.14, -0.02, 0.12, 0.34], "900 K": [-0.31, -0.13, 0.06, 0.32]}, "conductivity_mass_in_electron_masses": {"300 K": [0.18, 0.2, 0.27, 0.32], "600 K": [0.25, 0.26, 0.29, 0.33], "900 K": [0.29, 0.29, 0.3, 0.33]}, "seebeck_mass_in_electron_masses": {"300 K": [0.28, 0.48, 1.1, 1.7], "600 K": [0.88, 0.95, 1.2, 1.7], "900 K": [1.3, 1.3, 1.4, 1.7]}, "highest_power_factor_over_relaxation_time_1e10_W_per_m_K2_s": {"300 K": 22, "600 K": 78, "900 K": 150}, "doping_at_that_power_factor_per_cm3": {"300 K": 4e+20, "600 K": 1e+21, "900 K": 1e+21}, "seebeck_coefficient_at_that_power_factor_microvolt_per_K": {"300 K": -73, "600 K": -95, "900 K": -133}, "with_a_coefficient_of_at_least_100_microvolt_per_K": {"highest_power_factor_over_relaxation_time_1e10_W_per_m_K2_s": {"300 K": 21, "600 K": 78}, "doping_at_that_power_factor_per_cm3": {"300 K": 2e+20, "600 K": 9e+20}, "seebeck_coefficient_at_that_power_factor_microvolt_per_K": {"300 K": -100, "600 K": -100}}, "gap_of_these_bands_eV": 1.77}, "ground_state": {"method": "r²SCAN", "program": "dft", "energy_above_hull_meV_per_atom": 10, "magnetic_order": "none"}, "notes_on_the_results": {"notes": ["The bands are r²SCAN's, corrected by a fit to HSE06's own levels at 59 k-points. Near the edges the fit misses a point that is left out of it by about 6 meV, on average.", "The bands have a gap of 1.77 eV, against a gap of 1.38 eV in r²SCAN with spin–orbit coupling.", "Within 0.3 eV of their bottom, the conduction bands have minima at Γ (one valley), at the zone-boundary point k = (0, 0.5, 1) (3 valleys, 0.10 eV higher), at the zone-boundary point k = (0, 0.5, 1) (3 valleys, 0.21 eV higher) and at Γ (one valley, 0.25 eV higher). Here k is in the reciprocal axes of the conventional cell. Valleys with a barrier of under 15 meV between them count as one.", "The undoped values hang on the gap, and the coefficient above all on the assumption that electrons and holes have the same relaxation time. At 900 K they hold only for a perfect crystal, since a real one's defects can outnumber so few carriers. At 900 K the coefficient can be tens of μV/K off, since the sums count no state over 18 kT from the Fermi level. At 300 and 600 K the gap is too wide for the sums to give them.", "The highest power factor is sought among the dopings of 10¹⁷ to 10²¹ per cm³ that give the coefficient the carriers' own sign, and leave the Fermi level within 0.5 eV of the gap. At 600 and 900 K it is still rising at one of those limits. At 300 and 600 K its coefficient is under 100 μV/K in size, so the carriers' own conduction of heat would leave a poor thermoelectric.", "The remaining notes are on the crystal's structure and ground state.", "Another structure of this formula, one from Alexandria in space group I-42d, lies 6 meV per atom below the crystal."], "on_the_method": {"known_error": "In our only tests with gaps over 1 eV in r²SCAN, on three oxides and TiCoSb, whose gaps reach 2.2 eV, it fell short of all 14 measured coefficients, typically by a third."}}, "run_times": {"this_property": ["r²SCAN+SOC single point with band energies, 4 runs (4 atoms, 108 k-points): from 6 s (bands at 16 k-points) to 20 s (bands at 58 k-points) on 4 vCPUs (AMD EPYC), summing to 49 s.", "r²SCAN+SOC single point with band energies, 2 runs (4 atoms, 108 k-points): 8 s (bands at 199 k-points) and 11 s (bands at 155 k-points) on 16 vCPUs (AMD EPYC).", "Gaussian-process model of a hybrid's correction to the bands, 3 runs: 2 s each on 4 vCPUs (AMD EPYC), summing to 6 s.", "HSE06+SOC single point with band energies, 2 runs (4 atoms, 108 k-points, light settings): 45 s (bands at 24 k-points) and 68 s (bands at 19 k-points) on 16 vCPUs (AMD EPYC).", "BoltzTraP2, band interpolation and Boltzmann transport (4 atoms, 12 bands, 401 irreducible k-points): 30 s on 4 vCPUs (AMD EPYC).", "BoltzTraP2, band interpolation and search for valleys (4 atoms, 12 bands, 401 irreducible k-points): 33 s on 4 vCPUs (AMD EPYC).", "Together these used 43 vCPU-minutes."]}}